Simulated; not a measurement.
{"formula": "K2NaGaP2", "space_group": "Ibam", "property": "Seebeck coefficient against doping and temperature", "of": {"carriers": "electrons"}, "method": {"name": "Boltzmann equation at a constant relaxation time, on HSE06's bands with spin–orbit coupling, as our own script fitted them to its levels and r²SCAN's", "program": "The DFT code and BoltzTraP2 26.3.1", "known_error": "In our only tests with gaps over 1 eV in r²SCAN, on three oxides and TiCoSb, whose gaps reach 2.2 eV, it fell short of all 14 measured coefficients, typically by a third."}, "notes": ["BoltzTraP2 interpolated the bands from 370 k-points that symmetry leaves distinct, and misses further points near the edges by about 2 meV.", "Each mass is that of one parabolic band with as many electrons and the same conductivity or Seebeck coefficient.", "The values without an axis are for grains of all orientations side by side.", "While one sign of carrier conducts, the coefficient depends on how the relaxation time changes with energy, and not on its length. The second set of values has scattering in proportion to the density of states, which in doped crystals missed measurements by more, nearly always falling short, and sometimes had the wrong sign.", "Doping only moves the Fermi level in the static crystal's bands, which is crude at 10²¹ per cm³. Phonon drag and polarons are left out, and whether the crystal can be so doped or so heated isn't calculated.", "The remaining notes are on the crystal's structure and ground state.", "The gap in r²SCAN+rVV10 is typically 20 to 30% too narrow, by our tests."], "caution": "Some of these results are doubtful; see the notes after them.", "values": {"net_doping_per_cm3": [1e+18, 1e+19, 1e+20, 1e+21], "seebeck_coefficient_microvolt_per_K": {"300 K": [-515, -320, -147, -79], "600 K": [-645, -448, -262, -123], "900 K": [-717, -519, -325, -151]}, "seebeck_coefficient_with_scattering_by_density_of_states_microvolt_per_K": {"300 K": [-452, -258, -89, -12], "600 K": [-550, -353, -165, -54], "900 K": [-623, -425, -234, -99]}, "seebeck_coefficient_by_axis_microvolt_per_K": {"a": {"300 K": [-511, -315, -141, -68], "600 K": [-632, -434, -248, -114], "900 K": [-705, -507, -314, -146]}, "b": {"300 K": [-514, -318, -142, -51], "600 K": [-621, -423, -234, -88], "900 K": [-682, -484, -289, -116]}, "c": {"300 K": [-519, -324, -155, -93], "600 K": [-665, -468, -283, -137], "900 K": [-736, -538, -344, -163]}}, "conductivity_over_relaxation_time_1e18_per_ohm_m_s": {"300 K": [0.047, 0.46, 4.5, 34], "600 K": [0.04, 0.4, 3.9, 32], "900 K": [0.035, 0.35, 3.4, 30]}, "conductivity_over_relaxation_time_by_axis_1e18_per_ohm_m_s": {"a": {"300 K": [0.04, 0.4, 3.8, 24], "600 K": [0.032, 0.32, 3.0, 22], "900 K": [0.026, 0.26, 2.5, 21]}, "b": {"300 K": [0.038, 0.38, 3.6, 21], "600 K": [0.03, 0.3, 2.8, 18], "900 K": [0.022, 0.22, 2.1, 15]}, "c": {"300 K": [0.062, 0.62, 6.1, 58], "600 K": [0.059, 0.59, 5.9, 56], "900 K": [0.056, 0.56, 5.6, 53]}}, "fermi_level_above_the_conduction_band_bottom_eV": {"300 K": [-0.09, -0.02, 0.06, 0.2], "600 K": [-0.24, -0.12, 0.01, 0.18], "900 K": [-0.43, -0.25, -0.07, 0.15]}, "conductivity_mass_in_electron_masses": {"300 K": [0.61, 0.61, 0.63, 0.82], "600 K": [0.7, 0.7, 0.72, 0.88], "900 K": [0.81, 0.81, 0.83, 0.95]}, "seebeck_mass_in_electron_masses": {"300 K": [1.2, 1.2, 1.3, 2.7], "600 K": [1.6, 1.6, 1.7, 2.3], "900 K": [1.9, 1.9, 1.9, 2.1]}, "highest_power_factor_over_relaxation_time_1e10_W_per_m_K2_s": {"300 K": 21, "600 K": 49, "900 K": 68}, "doping_at_that_power_factor_per_cm3": {"300 K": 1e+21, "600 K": 9e+20, "900 K": 9e+20}, "seebeck_coefficient_at_that_power_factor_microvolt_per_K": {"300 K": -79, "600 K": -131, "900 K": -162}, "with_a_coefficient_of_at_least_100_microvolt_per_K": {"highest_power_factor_over_relaxation_time_1e10_W_per_m_K2_s": {"300 K": 13}, "doping_at_that_power_factor_per_cm3": {"300 K": 3e+20}, "seebeck_coefficient_at_that_power_factor_microvolt_per_K": {"300 K": -100}}, "gap_of_these_bands_eV": 2.25}, "structure": {"cell": {"a": 6.54, "b": 14.387, "c": 6.35}, "sites": [["K", "8j", 0.2407, 0.1741, 0], ["Na", "4a", 0, 0, 0.25], ["Ga", "4b", 0.5, 0, 0.25], ["P", "8j", 0.2, 0.4075, 0]], "relaxed_in": "r²SCAN+rVV10", "starting_structure": "a measured one from the Crystallography Open Database"}, "ground_state": {"method": "r²SCAN+rVV10", "program": "dft", "energy_above_hull_meV_per_atom": 0, "magnetic_order": "none"}, "notes_on_the_results": {"notes": ["The bands are r²SCAN's, corrected by a fit to HSE06's own levels at 37 k-points. Near the edges the fit misses a point that is left out of it by about 4 meV, on average.", "The bands have a gap of 2.25 eV, against a gap of 1.85 eV in r²SCAN with spin–orbit coupling.", "Within 0.3 eV of their bottom, the conduction bands have minima at a point near k = (0, 1, 0.31) (2 valleys), at Γ (one valley, 0.01 eV higher) and at a point near k = (0.49, 0.44, 0.43) (4 valleys, 0.17 eV higher). Here k is in the reciprocal axes of the conventional cell. Valleys with a barrier of under 15 meV between them count as one.", "The highest power factor is sought among the dopings of 10¹⁷ to 10²¹ per cm³ that give the coefficient the carriers' own sign, and leave the Fermi level within 0.5 eV of the gap. At 300 K it is still rising at one of those limits. At 300 K its coefficient is under 100 μV/K in size, so the carriers' own conduction of heat would leave a poor thermoelectric."]}, "run_times": {"this_property": ["r²SCAN single point, 2 runs (12 atoms): 8 s (32 k-points) and 14 s (128 k-points) on 4 vCPUs (AMD EPYC).", "r²SCAN single point with band energies (12 atoms, 32 k-points, bands at 61 k-points): 8 s on 16 vCPUs (AMD EPYC).", "r²SCAN single point with band energies, 2 runs (12 atoms, 32 k-points): 12 s (bands at 20 k-points) and 17 s (bands at 47 k-points) on 4 vCPUs (AMD EPYC).", "r²SCAN+SOC single point with band energies, 9 runs (12 atoms, 32 k-points): from 9 s (bands at 5 k-points) to 31 s (bands at 84 k-points) on 16 vCPUs (AMD EPYC), summing to 2.9 min.", "Gaussian-process model of a hybrid's correction to the bands, 3 runs: 2 s each on 4 vCPUs (AMD EPYC), summing to 6 s.", "HSE06+SOC single point with band energies, 2 runs (12 atoms, 16 k-points, light settings): 74 s (bands at 13 k-points) and 97 s (bands at 18 k-points) on 16 vCPUs (AMD EPYC).", "BoltzTraP2, band interpolation and Boltzmann transport (12 atoms, 10 bands, 370 irreducible k-points): 12 s on 4 vCPUs (AMD EPYC).", "BoltzTraP2, band interpolation and search for valleys (12 atoms, 10 bands, 370 irreducible k-points): 9 s on 4 vCPUs (AMD EPYC).", "Together these used 99 vCPU-minutes."]}}